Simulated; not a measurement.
{"formula": "InIrSe3", "space_group": "C2/m", "property": "Bader charges", "method": {"name": "r²SCAN+rVV10, with Bader's analysis of the density", "program": "our DFT code", "known_error": "In our tests on over 100 crystals, our DFT code's and VASP's mean charges of an element differed by 0.01 e in the median, and by about 0.3 e at most, in perchlorates, where our DFT code's match a calculation with all the electrons."}, "notes": ["Sites are numbered by element in the order of the structure's list, and are given only where an element's atoms differ by 0.05 e or more.", "A Bader charge is not an oxidation state: in a salt it's usually smaller, and in an alloy it also counts how the atoms share the space.", "Our own script averages the atoms' charges, and gives any maximum of the density on a bond between two like atoms of a non-metal or metalloid to those atoms.", "The values leave out spin–orbit coupling."], "caution": "The crystal's structure or ground state is in some doubt; see the notes after the results.", "values": {"mean_charges_e": {"In": 1.14, "Ir": 0.29, "Se": -0.48}, "charges_of_unlike_sites_e": {"Se1": -0.38, "Se2": -0.53}, "mean_basin_volumes_Å3": {"In": 17.8, "Ir": 17.4, "Se": 27.9}}, "structure": {"cell": {"a": 6.665, "b": 11.202, "c": 6.831, "beta": 110.91}, "sites": [["In", "2a", 0, 0, 0], ["In", "2d", 0, 0.5, 0.5], ["Ir", "4g", 0, 0.3363, 0], ["Se", "4i", 0.2924, 0, 0.7803], ["Se", "8j", 0.2378, 0.3239, 0.7879]], "relaxed_in": "r²SCAN+rVV10", "starting_structure": "a calculated one from the Alexandria database"}, "ground_state": {"method": "r²SCAN+rVV10", "program": "our DFT code", "energy_above_hull_meV_per_atom": 58, "magnetic_order": "none"}, "notes_on_the_results": {"notes": ["The remaining notes are on the crystal's structure and ground state.", "In r²SCAN+rVV10, a gap as narrow as this crystal's is often half the real one, or less."]}, "run_times": {"this_property": ["Our DFT code, r²SCAN+rVV10 single point with Bader charges (10 atoms, 180 k-points): 15 s on 16 vCPUs (AMD EPYC)."]}}